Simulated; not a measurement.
{"material": "amorphous SiO₂/largely crystalline HfO₂ with an oxide layer of 75% Yb and 25% Sr", "family": "dipole layers between amorphous silica and largely crystalline hafnia", "design": {"dopant": "Yb", "codopant": "Sr", "share": 25}, "added_cations_1e14_per_cm2": {"Sr": 1.81, "Yb": 5.44}, "method": "Learned potentials made this structure. NEP89 quenched the two films, and PET-MAD relaxed them, and then, with every mass set to 25 u, melted the middle of the stack at 5000 K, held it at 3200 K for 4.5 ps, cooled it to 1400 K in 9 ps and then to 100 K, and relaxed it. r²SCAN in VASP at 420 eV (PAW, Γ point, dipole correction) then relaxed it for up to 12 steps, towards 0.12 eV/Å. Atoms tagged 0 stayed where the potentials put them, and those tagged 2 moved as one body. A threshold shift is the vacuum step of a blank, which is the same stack with a layer of HfO₂, less this stack's. The learned potential is poor for open 4f shells, so it melted Lu in place of Yb, and only the DFT relaxation tells the two apart. There Yb is trivalent, with its 4f electrons held in the core, so their levels are left out of the gap. Our DFT code has no PAW file of Eu, Gd or Yb with 4f in the core, so VASP calculated these cells. The undoped ones are our DFT code's.", "check_against_measurements": "This method missed its check: for six elements, differences between mean shifts were 0.32 V off, where 0.25 was allowed and predicting no change gives 0.44. That supports a large change's direction, and not its size. The other quantities are unchecked. Measured with Sr alone, in other stacks: the most negative of five caps of unknown dose (Kirsch et al., Applied Physics Letters, 2008), whose shifts were 0.25 to 0.6 V in size (Sivasubramani et al., VLSI Symposium 2007). No measured shift was compared for Yb.", "limits": "There is no silicon channel, gate metal or fixed charge, and the layer was put at the interface by hand. The potentials have no explicit long-range electrostatics. PET-MAD's energies favour large dipoles more than r²SCAN's do, so it probably exaggerates differences between layers. The slab's free faces can set its gap. The melt's height is fixed by an assumed volume for each oxide, which the added thickness mostly repeats.", "note": "This is one small glass. Its step scatters from glass to glass by 0.6 to 1.2 V, depending on the layer, so only the mean of many is a prediction. A state's shares are of its weight inside VASP's PAW spheres, and another division would give other shares.", "zero_of_the_shifts": "The blank only adds HfO₂ to HfO₂, which should shift nothing, yet its vacuum step lies 0.26 ± 0.05 V from that of the stack with no layer, for an unknown cause. So the zero of these shifts is unsure by about that much, and those from the blank were mostly more negative than the measured ones.", "threshold_shift_of_all_cells_V": {"mean": -0.468, "standard_error": 0.078, "cells": 127, "mean_from_the_stack_with_no_layer": -0.205}, "r2SCAN": {"vacuum_step_hafnia_less_silica_eV": -0.14, "slab_gap_eV": 4.021, "highest_filled_state_shares": {"Si": 0.0, "O": 0.93, "Hf": 0.07, "Yb": 0.0, "Sr": 0.0}, "lowest_empty_state_shares": {"Si": 0.22, "O": 0.43, "Hf": 0.06, "Yb": 0.23, "Sr": 0.06}, "threshold_shift_V": -1.726, "largest_force_left_eV_per_angstrom": 0.248, "dopants": {"Sr": {"effective_coordination_number": 4.76, "oxygen_bond_angstrom": 2.526, "share_of_its_oxygens_on_Si": 0.67, "share_of_its_oxygens_on_Hf": 0.56}, "Yb": {"effective_coordination_number": 5.17, "oxygen_bond_angstrom": 2.193, "share_of_its_oxygens_on_Si": 0.6, "share_of_its_oxygens_on_Hf": 0.67}}, "Si_O_Si_bridges": 37, "oxygens_on_one_Si": 22, "O_O_bonds": 0}, "structure_from_the_learned_potentials": {"cell_angstrom": [10.5, 10.5, 29.0], "elements": "Si O O O O Si O Si O O O O O O O O Si O O O O Si Si O Si Si Si Si O O O O O O O O O Si O O O Si Si O O O Si O Si Si Si Si O O Si O O O O O O O Si Si O O Si Si O Si O O O O O O O Hf O O O O O O Hf Hf Hf Hf Hf Hf Hf O O Hf Hf Hf Hf Hf Hf Hf Hf Hf Hf O O O O O Hf O O O Hf O O Hf O O O O O O O O O O O O O Hf O O Hf O O O O O Hf O O O O O O Yb Yb Yb O Yb O O O O O Sr O Yb O O Sr O Yb", "tags": "0000011001100101111111111000100010000001101111100111010010010100111111102211121211121211122221211111122122122111212211122212221222112222111221121111111111111111111", "positions_angstrom": [[9.438, 1.567, 7.29], [3.667, 6.087, 7.449], [10.252, 8.343, 5.669], [7.912, 2.169, 7.442], [0.241, 3.894, 8.571], [0.367, 6.946, 11.602], [6.248, 3.432, 13.2], [0.986, 3.529, 7.197], [6.335, 0.138, 7.204], [4.321, 5.242, 11.584], [5.595, 9.999, 10.572], [3.45, 8.221, 8.972], [4.907, 9.695, 5.312], [0.95, 2.502, 10.693], [9.073, 8.654, 8.168], [0.472, 3.448, 15.112], [1.663, 3.541, 14.09], [1.214, 4.238, 12.643], [3.107, 4.124, 14.556], [7.409, 9.195, 12.463], [4.282, 1.856, 11.071], [5.52, 6.082, 10.951], [7.364, 4.372, 16.665], [1.421, 7.666, 12.546], [10.327, 5.084, 9.585], [6.342, 1.71, 7.559], [2.511, 9.424, 8.382], [1.383, 8.343, 5.872], [0.961, 5.902, 10.453], [2.467, 2.821, 7.32], [5.47, 8.047, 7.252], [5.261, 2.635, 6.743], [6.96, 5.462, 11.178], [9.355, 0.16, 6.509], [1.267, 4.969, 6.523], [10.402, 2.577, 6.434], [9.43, 6.233, 8.909], [3.481, 10.419, 5.724], [10.253, 1.352, 8.683], [1.867, 10.413, 9.504], [5.31, 6.385, 9.352], [2.72, 5.62, 6.202], [4.385, 8.531, 16.466], [9.574, 4.284, 10.804], [6.046, 1.766, 9.152], [5.42, 7.66, 11.56], [6.458, 1.808, 13.293], [7.583, 8.795, 5.924], [6.082, 9.27, 6.389], [5.653, 1.18, 10.607], [6.569, 8.793, 11.179], [8.988, 7.728, 9.467], [2.229, 6.995, 5.439], [0.591, 0.301, 11.56], [9.071, 9.065, 6.58], [2.196, 9.582, 5.154], [4.48, 7.025, 15.841], [1.453, 8.596, 7.478], [3.56, 4.339, 5.536], [7.516, 8.095, 10.044], [3.37, 10.364, 7.364], [10.067, 8.075, 10.647], [4.518, 7.212, 8.261], [3.714, 2.834, 6.223], [7.525, 1.246, 14.375], [9.476, 2.882, 12.817], [1.178, 0.612, 13.104], [0.082, 3.413, 11.764], [2.4, 10.138, 13.494], [0.711, 1.014, 10.045], [6.815, 1.41, 11.743], [3.457, 1.497, 5.293], [0.286, 9.742, 21.82], [3.79, 1.968, 22.028], [2.002, 5.736, 20.021], [3.277, 9.4, 15.697], [5.557, 0.538, 19.956], [7.289, 0.496, 23.409], [5.857, 9.011, 15.959], [7.284, 9.741, 21.822], [5.186, 1.157, 16.513], [3.999, 5.95, 18.357], [7.289, 3.271, 17.836], [5.536, 6.902, 23.84], [5.4, 1.984, 18.525], [3.788, 0.494, 23.407], [9.08, 2.01, 18.593], [7.269, 9.801, 19.707], [9.393, 2.212, 14.89], [2.037, 8.333, 22.304], [9.038, 3.086, 22.324], [9.035, 4.46, 23.793], [2.038, 1.646, 23.844], [9.145, 7.543, 17.762], [5.537, 8.332, 22.304], [0.139, 9.724, 19.697], [1.948, 2.156, 18.057], [3.666, 0.791, 15.179], [3.732, 5.197, 16.486], [3.654, 4.542, 19.726], [3.99, 9.737, 19.741], [7.286, 5.752, 23.419], [3.786, 5.753, 23.418], [5.596, 8.552, 20.188], [9.036, 6.901, 23.839], [5.536, 9.707, 23.771], [7.604, 8.854, 17.898], [2.035, 4.46, 23.793], [5.538, 3.084, 22.325], [0.541, 0.88, 18.676], [2.06, 2.05, 13.391], [9.106, 1.298, 16.607], [0.286, 5.752, 23.417], [3.9, 8.611, 18.006], [3.785, 4.492, 21.839], [0.288, 0.496, 23.407], [8.981, 0.482, 19.953], [8.203, 3.87, 15.347], [7.299, 6.526, 13.901], [0.286, 4.494, 21.838], [5.537, 4.46, 23.793], [7.287, 4.494, 21.838], [2.051, 8.835, 20.092], [0.287, 1.971, 22.029], [9.04, 9.705, 23.772], [2.036, 6.902, 23.838], [2.045, 3.21, 20.04], [3.787, 7.216, 22.022], [0.286, 7.215, 22.021], [9.037, 8.331, 22.304], [5.857, 4.864, 16.179], [0.234, 3.348, 18.06], [2.039, 3.084, 22.324], [9.038, 1.644, 23.846], [7.287, 7.215, 22.021], [7.289, 1.97, 22.03], [9.201, 3.31, 20.159], [2.271, 1.671, 16.161], [0.292, 4.551, 19.711], [5.54, 1.645, 23.846], [2.038, 9.707, 23.772], [3.467, 0.964, 18.755], [9.042, 8.431, 20.024], [3.782, 9.741, 21.819], [0.352, 8.643, 17.903], [4.157, 3.415, 12.512], [2.007, 7.158, 18.488], [7.185, 0.152, 16.353], [7.197, 0.913, 18.316], [6.67, 6.951, 15.79], [2.05, 6.281, 16.501], [9.667, 6.373, 12.566], [4.93, 1.354, 13.69], [9.021, 8.011, 15.668], [10.309, 6.174, 18.691], [3.252, 8.914, 11.602], [5.26, 3.3, 20.051], [7.964, 4.788, 12.823], [7.963, 5.863, 17.151], [10.449, 0.526, 14.128], [1.264, 8.196, 15.088], [3.645, 3.493, 17.824], [8.681, 7.992, 13.54]]}, "structure_after_r2SCAN": {"cell_angstrom": [10.5, 10.5, 29.0], "elements": "Si O O O O Si O Si O O O O O O O O Si O O O O Si Si O Si Si Si Si O O O O O O O O O Si O O O Si Si O O O Si O Si Si Si Si O O Si O O O O O O O Si Si O O Si Si O Si O O O O O O O Hf O O O O O O Hf Hf Hf Hf Hf Hf Hf O O Hf Hf Hf Hf Hf Hf Hf Hf Hf Hf O O O O O Hf O O O Hf O O Hf O O O O O O O O O O O O O Hf O O Hf O O O O O Hf O O O O O O Yb Yb Yb O Yb O O O O O Sr O Yb O O Sr O Yb", "tags": "0000011001100101111111111000100010000001101111100111010010010100111111102211121211121211122221211111122122122111212211122212221222112222111221121111111111111111111", "positions_angstrom": [[9.438, 1.567, 7.29], [3.667, 6.087, 7.449], [10.252, 8.343, 5.669], [7.912, 2.169, 7.442], [0.241, 3.894, 8.571], [0.349, 6.888, 11.6], [6.232, 3.256, 13.078], [0.986, 3.529, 7.197], [6.335, 0.138, 7.204], [4.323, 5.048, 11.46], [5.56, 9.842, 10.461], [3.45, 8.221, 8.972], [4.907, 9.695, 5.312], [0.983, 2.477, 10.651], [9.073, 8.654, 8.168], [0.464, 3.194, 15.056], [1.623, 3.38, 14.01], [1.147, 4.212, 12.646], [3.113, 3.868, 14.445], [7.281, 9.087, 12.465], [4.211, 1.641, 11.002], [5.525, 5.932, 10.886], [7.384, 4.012, 16.534], [1.418, 7.577, 12.543], [10.31, 5.066, 9.585], [6.342, 1.71, 7.559], [2.511, 9.424, 8.382], [1.383, 8.343, 5.872], [0.958, 5.872, 10.436], [2.467, 2.821, 7.32], [5.47, 8.047, 7.252], [5.261, 2.635, 6.743], [6.969, 5.324, 11.113], [9.355, 0.16, 6.509], [1.267, 4.969, 6.523], [10.402, 2.577, 6.434], [9.43, 6.233, 8.909], [3.481, 10.419, 5.724], [10.253, 1.352, 8.683], [1.868, 10.414, 9.474], [5.321, 6.336, 9.305], [2.72, 5.62, 6.202], [4.357, 8.172, 16.202], [9.568, 4.228, 10.784], [6.012, 1.718, 9.136], [5.409, 7.498, 11.524], [6.437, 1.633, 13.198], [7.583, 8.795, 5.924], [6.082, 9.27, 6.389], [5.603, 1.019, 10.535], [6.521, 8.666, 11.141], [8.996, 7.715, 9.463], [2.229, 6.995, 5.439], [0.497, 0.244, 11.469], [9.071, 9.065, 6.58], [2.196, 9.582, 5.154], [4.525, 6.648, 15.666], [1.453, 8.596, 7.478], [3.56, 4.339, 5.536], [7.513, 8.009, 10.029], [3.37, 10.364, 7.364], [10.054, 8.04, 10.665], [4.518, 7.212, 8.261], [3.714, 2.834, 6.223], [7.509, 1.04, 14.256], [9.475, 2.728, 12.735], [1.158, 0.49, 12.98], [0.084, 3.342, 11.728], [2.45, 10.092, 13.31], [0.71, 0.994, 10.013], [6.781, 1.229, 11.649], [3.457, 1.497, 5.293], [0.303, 9.266, 21.571], [3.807, 1.492, 21.78], [2.019, 5.249, 19.813], [3.252, 9.009, 15.397], [5.565, 0.064, 19.716], [7.306, 0.02, 23.16], [5.818, 8.701, 15.693], [7.302, 9.266, 21.573], [5.211, 0.759, 16.337], [4.009, 5.56, 18.197], [7.335, 2.84, 17.637], [5.554, 6.427, 23.591], [5.417, 1.531, 18.329], [3.805, 0.018, 23.159], [9.107, 1.555, 18.394], [7.247, 9.346, 19.47], [9.404, 1.96, 14.769], [2.054, 7.857, 22.056], [9.055, 2.61, 22.076], [9.052, 3.984, 23.545], [2.055, 1.17, 23.595], [9.141, 7.12, 17.717], [5.554, 7.857, 22.056], [0.174, 9.297, 19.47], [1.982, 1.736, 17.866], [3.693, 0.429, 15.012], [3.781, 4.843, 16.323], [3.682, 4.096, 19.508], [3.996, 9.294, 19.508], [7.303, 5.276, 23.17], [3.804, 5.277, 23.17], [5.587, 8.097, 19.953], [9.053, 6.426, 23.591], [5.553, 9.231, 23.523], [7.464, 8.318, 17.708], [2.052, 3.984, 23.544], [5.555, 2.609, 22.076], [0.595, 0.434, 18.47], [1.944, 1.963, 13.18], [9.123, 0.922, 16.409], [0.304, 5.276, 23.169], [3.869, 8.242, 17.742], [3.802, 4.017, 21.59], [0.305, 0.02, 23.159], [9.002, -0.013, 19.694], [8.206, 3.595, 15.178], [7.278, 6.305, 13.858], [0.303, 4.018, 21.589], [5.554, 3.985, 23.544], [7.304, 4.019, 21.59], [2.068, 8.374, 19.863], [0.304, 1.495, 21.78], [9.057, 9.229, 23.524], [2.053, 6.426, 23.589], [2.072, 2.75, 19.818], [3.804, 6.74, 21.774], [0.303, 6.74, 21.772], [9.054, 7.856, 22.056], [5.883, 4.528, 16.091], [0.258, 2.895, 17.863], [2.056, 2.609, 22.076], [9.055, 1.169, 23.598], [7.304, 6.74, 21.773], [7.306, 1.494, 21.781], [9.224, 2.841, 19.939], [2.296, 1.297, 15.954], [0.321, 4.088, 19.501], [5.557, 1.169, 23.598], [2.055, 9.232, 23.524], [3.482, 0.536, 18.548], [9.058, 7.967, 19.757], [3.799, 9.265, 21.571], [0.353, 8.202, 17.699], [4.116, 3.229, 12.421], [2.003, 6.7, 18.312], [7.206, -0.221, 16.138], [7.222, 0.469, 18.108], [6.715, 6.666, 15.798], [2.092, 5.912, 16.311], [9.654, 6.275, 12.534], [4.906, 1.194, 13.584], [8.958, 7.751, 15.592], [10.337, 5.741, 18.535], [3.266, 8.733, 11.577], [5.274, 2.84, 19.829], [7.942, 4.61, 12.782], [8.018, 5.465, 17.063], [10.45, 0.304, 14.016], [1.129, 7.87, 15.075], [3.647, 3.096, 17.616], [8.584, 7.832, 13.492]]}, "run_times": ["melt and quench of 2 cells with the learned potential PET-MAD, 64 runs (163 atoms): 2,283 to 5,986 s each on 4 vCPUs (AMD EPYC, Intel Xeon).", "r²SCAN relaxation in VASP, 127 runs (163 atoms): 1,312 to 5,011 s each on 16 vCPUs (AMD EPYC, Intel Xeon).", "HSE06 single point in VASP, 4 runs (163 atoms): 970 to 1,998 s each on 16 vCPUs (AMD EPYC)."]}